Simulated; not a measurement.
{"formula": "Rb2NaInCl6", "space_group": "Fm-3m", "property": "electric field gradients and quadrupole couplings", "method": {"name": "r²SCAN+rVV10", "program": "dft", "known_error": "In our tests on 74 crystals, 83 quadrupole couplings of various elements lay typically 10% from the measured ones, and within 25% four times in five, though small ones can be far off."}, "notes": ["The gradients are for atoms at rest. Vzz is the tensor's principal value of largest size. A coupling is the size of eQVzz/h, for the isotope's tabulated quadrupole moment Q (Stone, IAEA, INDC(NDS)-0833, 2021).", "Spin–orbit coupling is left out, which can move the gradients at and beside In. In our tests it moved some heavy elements' by next to nothing, and Bi's in Bi₂Se₃ by over half.", "The remaining notes are on the crystal's structure and ground state.", "The gap of a halide in r²SCAN+rVV10 is typically 25 to 35% too narrow, by our tests."], "structure": {"cell": {"a": 10.342}, "sites": [["Rb", "8c", 0.25, 0.25, 0.25], ["Na", "4a", 0, 0, 0], ["In", "4b", 0.5, 0.5, 0.5], ["Cl", "24e", 0.2578, 0, 0]], "relaxed_in": "r²SCAN+rVV10", "starting_structure": "a calculated one from the Materials Project"}, "values": {"sites": {"Rb": {"Vzz_1e21_V_per_m2": 0.0}, "Na": {"Vzz_1e21_V_per_m2": 0.0}, "In": {"Vzz_1e21_V_per_m2": 0.0}, "Cl": {"Vzz_1e21_V_per_m2": 10.8, "asymmetry": 0.0, "Vzz_axis": "along ⟨100⟩ (along its bonds to In and Na)", "isotope": "35Cl", "quadrupole_coupling_size_MHz": 21.3, "highest_NQR_line_MHz": 10.7}}}, "ground_state": {"method": "r²SCAN+rVV10", "program": "dft", "energy_above_hull_meV_per_atom": 7, "magnetic_order": "none"}, "notes_on_the_results": {"notes": ["Among the atoms of Cl, Vzz lies along 3 different directions.", "By Löwdin's projections, Cl's p orbital along the axis of Vzz holds 1.73 electrons, and the two across it 1.94 each on average. These counts move charge from anions to cations, so they compare only between sites with like neighbours, and to about 0.03 electron. In our tests such counts followed large changes of a gradient, but not always those of about 10%.", "The remaining notes are on the crystal's structure and ground state.", "The crystal lies 7 meV per atom above another structure of this formula, one from Alexandria in space group P2_1/c."]}, "run_times": {"this_property": ["r²SCAN+rVV10 single point with electric field gradients (10 atoms, 5×5×5 k-mesh): 11 s on 4 vCPUs (Intel Xeon).", "r²SCAN+rVV10 single point (10 atoms, 5×5×5 k-mesh): 14 s on 4 vCPUs (Intel Xeon).", "Together these used 1.7 vCPU-minutes."]}}